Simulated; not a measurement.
{"formula": "MnPd", "space_group": "P4/mmm", "property": "pair of antisites", "of": {"defect": "Mn and Pd on each other's sites", "charge": 0}, "method": {"name": "r²SCAN supercell, relaxed in a fixed cell", "program": "dft", "known_error": "It wasn't checked against measurement; in seven tests a larger cell changed it by up to 0.34 eV, and may change it by more where the two atoms aren't neighbours or leave their sites."}, "notes": ["Two nearby atoms of unlike elements, from among Mn and Pd, were exchanged in an antiferromagnetic supercell of 64 atoms that repeats every 10.8 Å, and all atoms were relaxed in the fixed cell.", "The remaining notes are on the crystal's structure and ground state.", "r²SCAN can give a metal moments that are too large, or that the real one lacks, and can choose the wrong order.", "r²SCAN's large moments on Mn made several metals' volumes over 5% too large in our tests."], "caution": "The crystal's structure or ground state is in some doubt; see the notes after the results.", "values": {"energy_to_exchange_two_nearby_atoms_eV": 1.37}, "structure": {"cell": {"a": 2.847, "c": 3.626}, "sites": [["Mn", "1a", 0, 0, 0], ["Pd", "1d", 0.5, 0.5, 0.5]], "relaxed_in": "r²SCAN", "starting_structure": "a calculated one from the Materials Project"}, "ground_state": {"method": "r²SCAN", "program": "dft", "energy_above_hull_meV_per_atom": 0, "magnetic_order": "antiferromagnetic"}, "notes_on_the_results": {"notes": ["The pair is Mn–Pd (2.71 Å), whose exchange takes 1.37 eV.", "The mean distance to the atoms that were nearest to each site goes from 2.76 to 2.76 Å with Pd on Mn's site (5 Mn and 7 Pd, which end at 2.61 to 2.80 Å) and from 2.76 to 2.75 Å with Mn on Pd's site (5 Pd and 7 Mn, which end at 2.61 to 2.82 Å).", "The exchanged atoms' moments: Mn −3.7 μB, against −4.1 on its own site. Each is counted in a sphere whose size follows the atom's shortest bond, so part of a change can come from that. It has a net moment of 1.29 μB.", "The final run's finer k-points raised the swap's energy by 0.13 eV, which is included. A learned potential (PET-OMat) gave DFT its first guess, and found no other low minimum by pushing the atoms around this pair, leaving aside any in which it goes back.", "The remaining notes are on the crystal's structure and ground state.", "The crystal's relaxation began in space group Pm-3m with 2 atoms in the primitive cell, and didn't keep that symmetry.", "Against the structure on which the magnetic orders were first compared, the lowest one's relaxation strains the crystal by up to 15.3%."]}, "run_times": {"this_property": ["The learned potential PET-OMat, relaxations of a supercell with an antisite pair (64 atoms, 1 defect position): 19 s on 16 vCPUs (AMD EPYC).", "r²SCAN relaxation in a fixed cell, 2 runs (64 atoms, 16 k-points, spin-polarised, 4 steps): 2.4 min each on 16 vCPUs (AMD EPYC).", "r²SCAN single point, 4 runs (64 atoms, spin-polarised): from 75 s (16 k-points) to 8.4 min (144 k-points) on 16 vCPUs (AMD EPYC), summing to 13 min.", "r²SCAN single point, 2 runs (4 atoms, spin-polarised): 7 s (256 k-points) and 18 s (2,304 k-points) on 4 vCPUs (AMD EPYC).", "Together these used 4.8 vCPU-hours.", "Its runs, timed or not, include those on the perfect crystal."]}}